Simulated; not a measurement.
{"formula": "FeNi2", "space_group": "C2/m", "property": "orbital make-up of the electronic states", "method": {"name": "r²SCAN, with Löwdin's projections of the states", "program": "our DFT code", "known_error": "In our tests on 61 crystals, our DFT code and VASP agreed within 0.05 eV on a centre and 1 point on a share nine times in ten, but another choice of orbitals often changes a share by 10 to 60% of itself, and typically moves a centre by 0.1 eV, or by 0.3 for an early metal's d and 0.7 for a metal's p."}, "notes": ["Our DFT code projects the states on free atoms' orbitals, made orthogonal by Löwdin's method, and our own script averages over energy, so counts and shares are approximate.", "A shell's centre is the mean energy of the middle 80% of its filled states, over all its element's atoms, and its marks are the means around their 10% and 90% points. Its count includes its share of the bonds, so a formally empty shell has one too.", "Energies are from the Fermi level, and states are counted down to −12 eV. A shell may have gaps between its marks, so its centre is a mean and needn't be a level. Weight in a distant band can pull a mark far out, and the centre too.", "Densities of states are of both spins, and are converged to about 5%, except beside narrow peaks and in dips. Those at the Fermi level are averaged over about 0.1 eV, so beside a steep edge they take in its tail.", "The rest of the states lies in shells that aren't named, such as most elements' outer s, or in no orbital, as between the atoms. Most metals' empty p shells aren't projected on, so their neighbours' counts and shares take in part of that weight.", "The remaining notes are on the crystal's structure and ground state.", "r²SCAN puts the magnetic metals Cr, Fe and Co too low in energy beside many of their compounds, so one that has been made can seem unstable, most of all where that element is among its competing phases.", "r²SCAN can give a metal moments that are too large, or that the real one lacks, and can choose the wrong order."], "structure": {"cell": {"a": 9.239, "b": 2.496, "c": 5.962, "beta": 106.29}, "sites": [["Fe", "4i", 0.0297, 0, 0.2954], ["Ni", "4i", 0.3094, 0, 0.3649], ["Ni", "4i", 0.3583, 0, 0.9726]], "relaxed_in": "r²SCAN", "starting_structure": "a calculated one from the Alexandria database"}, "values": {"filled_shells": {"Fe 3d": {"electrons_per_atom": 6.7, "centre_eV": -3.28, "lower_mark_eV": -5.2, "upper_mark_eV": -1.0}, "Ni 3d": {"electrons_per_atom": 8.8, "centre_eV": -2.37, "lower_mark_eV": -4.3, "upper_mark_eV": -0.9}}, "states_at_the_fermi_level_per_eV_per_atom": 0.77, "mean_states_per_eV_per_atom_in_ranges_from_the_fermi_level": {"−1.5 to 0 eV": 1.4, "−0.3 to 0 eV": 0.79, "0 to 0.3 eV": 0.79, "0 to 1.5 eV": 0.84}, "shares_at_the_fermi_level_percent": {"Ni 3d": 60, "Fe 3d": 26, "the rest": 15}, "states_at_the_fermi_level_per_eV_per_atom_of_its_element": {"Fe 3d": 0.59, "Ni 3d": 0.69}}, "ground_state": {"method": "r²SCAN", "program": "our DFT code", "energy_above_hull_meV_per_atom": 72, "magnetic_order": "ferromagnetic"}, "notes_on_the_results": {"notes": ["Within 1.5 eV of the Fermi level the density of states, per eV and atom and averaged over about 0.1 eV, is highest (3.03) at −1.35 eV. It stays above half of that from −2.23 to −1.07 eV, which reaches beyond those 1.5 eV. Within 1.5 eV of the Fermi level it is lowest (0.63) at +0.90 eV.", "The remaining notes are on the crystal's structure and ground state.", "Another structure of this formula, one from Alexandria in space group I4_1/amd, lies 56 meV per atom below the crystal."]}, "run_times": {"this_property": ["Our DFT code, r²SCAN single point with density of states (6 atoms, 1,350 k-points, 8,748-point k-mesh for the density of states, spin-polarised): 3.2 min on 16 vCPUs (Intel Xeon)."]}}